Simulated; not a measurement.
{"material": "amorphous C₄₆Si₂₄H₁₉N₁₁ at 2.777 g/cm³", "nominal_atomic_percent": {"C": 46.0, "H": 19.0, "N": 11.0, "Si": 24.0}, "how_its_cells_were_made": "Learned potentials (NEPs) cooled 6 melts of about 113 atoms (starting temperature 4000 K) at 8.8 to 35 K/ps, at the stated density. Of several coolings of each, the amorphous one of lowest energy was annealed by the learned potential PET-MAD. The amorphous ones were 6 from NEP89. VASP, in r²SCAN+rVV10 without spin, then relaxed each glass's atoms at 0 K. Springs hindered gas molecules from forming while it was hot. The density is an input. So fast a quench leaves far more dangling bonds than a real film has, and the composition may really crystallise or unmix.", "cells": 6, "density": {"method": "It's an input.", "g_per_cm3": 2.78}, "pressure": {"method": "The static pressure at that density, in r²SCAN+rVV10 by our DFT code.", "known_error": "It was within 1.5 GPa of VASP's in 19 films. It depends on the quench, and isn't a prediction of a deposited film's stress.", "gpa": 9.6}, "thermal_conductivity": {"method": "Calculated by the harmonic theory of Allen and Feldman, in r²SCAN+rVV10 without spin, by our plane-wave PAW DFT code. That relaxed each cell's atoms again at its volume, to 0.003 eV/Å, and found its force constants by perturbation theory, at 500 eV and the k-point (¼, ¼, ¼). They were interpolated to 4×4×4 wavevectors, with the long-ranged forces of the Born charges. Those forces are left out in cells 1, 2, 4, 5 and 6, where the filled and empty levels at that k-point, which may be a defect's, lie within 0.5 eV, and the levels there are smeared by 0.05 eV. A mode's diffusivity sums its couplings to the others by the heat flux, and we gave that sum's delta function a Gaussian's standard deviation of 2.1 to 2.2 meV, which is four spacings of the lower half of the modes. The modes have Bose–Einstein statistics, and the structure is frozen at every temperature. Anharmonicity, the long free paths of sound waves, any electrons' heat and a film's interfaces are left out.", "known_error": "It failed its check, and can read far too low. For 17 films of silicon nitride, silicon and carbon at room temperature, it gave a median 0.7 of the measured value, and 0.4 to 1.0 for eight in ten. It told them apart no better than one constant does. Hydrogenated silicon came out at a third of the measured value, and a bulk diamond-like carbon at under a tenth. Three carbon films read 0.8 to 1.5 at room temperature, and 0.4 to 0.9 at 100 K.", "numerical_tests": "In tests on ten networks' cells, more k-points moved the value at 300 K by 1% or less, and the Born charges' forces by up to 3%. Twice the atoms raised silicon's by 11%. VASP's force constants, with our own sum, agreed within about 1% in one cell.", "cautions": ["Some of these results are doubtful; see the notes after them."], "at_300_k_w_per_m_k": 1.25, "its_standard_error_over_the_cells": 0.02, "by_cell_at_300_k_w_per_m_k": {"1": 1.24, "2": 1.27, "3": 1.2, "4": 1.3, "5": 1.22, "6": 1.27}, "thermal_diffusivity_at_300_k_mm2_per_s": 0.591, "by_temperature_w_per_m_k": {"100 K": 0.46, "150 K": 0.749, "200 K": 0.97, "250 K": 1.13, "300 K": 1.25, "400 K": 1.41, "500 K": 1.5, "600 K": 1.55}, "notes_on_the_results": {"cautions": ["In cells 1 and 2, halving or doubling the Gaussian changes the value at 300 K by 10%.", "In every cell, halving or doubling the Gaussian changes the value at 100 K by 21 to 26%."]}}, "minimum_thermal_conductivity": {"method": "Cahill and Pohl's formula, for comparison, with the speeds of sound from Voigt's averages of VASP's r²SCAN+rVV10 elastic constants. For those a learned potential proposed how the ions follow a strain.", "known_error": "For 17 films, the value at 300 K was a median 0.75 of the measured one, and 0.55 to 1.5 for eight in ten. It told them apart no better than one constant does.", "longitudinal_and_transverse_speeds_km_per_s": [11.0, 6.24], "at_300_k_w_per_m_k": 1.8, "at_high_temperature_w_per_m_k": 3.2}, "thermodynamics": {"method": "Our harmonic sums over the same r²SCAN+rVV10 modes of our DFT code, at constant volume.", "known_error": "They weren't checked against measurements. They leave out anharmonicity, expansion, the glass transition and the configurational entropy.", "heat_capacity_j_per_g_k": {"100 K": 0.151, "150 K": 0.309, "200 K": 0.471, "250 K": 0.623, "300 K": 0.762, "400 K": 0.989, "500 K": 1.16, "600 K": 1.28}, "vibrational_entropy_at_300_k_j_per_k_and_mole_of_atoms": 7.16, "zero_point_energy_mev_per_atom": 162.0}, "vibrations": {"method": "Our sums over the same harmonic r²SCAN+rVV10 modes and Allen–Feldman diffusivities of our DFT code, with the cells pooled. A participation ratio is 1 where all atoms share a mode's energy equally.", "known_error": "They weren't checked against measurements. In four cells of various glasses, VASP's wavenumbers agreed within about 5 cm⁻¹ (root mean square). So small a cell describes the lowest band poorly, and overstates a localised mode's participation ratio.", "columns": ["per cent of the modes", "their mean diffusivity in mm²/s", "per cent of the conductivity at 300 K", "their mean participation ratio at Γ", "per cent of the infrared intensity at Γ, by the Born charges of cell 3"], "by_wavenumber_per_cm": {"0 to 200": [4.3, 1.639, 26.8, 0.36, 0.4], "200 to 400": [17.8, 0.753, 44.7, 0.37, 3.6], "400 to 600": [16.4, 0.474, 19.9, 0.38, 10.7], "600 to 800": [15.5, 0.227, 6.2, 0.3, 25.6], "800 to 1000": [16.3, 0.112, 1.9, 0.19, 36.9], "1000 to 1200": [11.2, 0.056, 0.4, 0.11, 10.6], "1200 to 1400": [8.3, 0.038, 0.1, 0.08, 4.3], "1400 to 1600": [3.1, 0.015, 0.0, 0.05, 6.1], "1600 to 1800": [0.7, 0.006, 0.0, 0.03, 0.2], "2000 to 2200": [0.1, 0.0, 0.0, 0.01, 0.0], "2200 to 2400": [0.2, 0.0, 0.0, 0.01, 0.0], "2600 to 2800": [0.1, 0.0, 0.0, 0.01, 0.0], "2800 to 3000": [1.7, 0.001, 0.0, 0.01, 0.9], "3000 to 3200": [3.4, 0.001, 0.0, 0.01, 0.8], "3200 to 3400": [0.6, 0.0, 0.0, 0.01, 0.1]}}, "run_times": ["r²SCAN+rVV10 relaxation, perturbation theory and Allen–Feldman sums in our DFT code, 5 runs (113 atoms): 397 to 484 s each on 16 vCPUs (AMD EPYC).", "r²SCAN+rVV10 relaxation, perturbation theory with a field and Allen–Feldman sums in our DFT code (115 atoms): 578 s on 16 vCPUs (AMD EPYC)."]}